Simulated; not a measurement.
{"formula": "Sc4Bi2AsP", "space_group": "P2/m", "property": "band gap", "method": {"name": "HSE06, without phonons or spin–orbit coupling, but for the values that name the coupling", "program": "dft", "known_error": "In our tests HSE06 closed several narrow gaps, of up to 0.3 eV, and an optical one of 0.75 eV. A zero can also be false where the real crystal has a lower symmetry."}, "structure": {"cell": {"a": 6.892, "b": 3.975, "c": 7.122, "beta": 108.81}, "sites": [["Sc", "2m", 0.244, 0, 0.7188], ["Sc", "2n", 0.2654, 0.5, 0.2836], ["Bi", "1a", 0, 0, 0], ["Bi", "1e", 0.5, 0.5, 0], ["As", "1f", 0, 0.5, 0.5], ["P", "1g", 0.5, 0, 0.5]], "relaxed_in": "r²SCAN", "starting_structure": "a calculated one from the Alexandria database"}, "values": {"band_gap_eV": 0.0, "band_gap_with_spin_orbit_eV": 0.0}, "ground_state": {"method": "r²SCAN", "program": "dft", "energy_above_hull_meV_per_atom": 41, "band_gap_eV": 0.0, "band_gap_with_spin_orbit_eV": 0.0, "magnetic_order": "none"}, "notes_on_the_results": {"notes": ["When HSE06 is made self-consistent with spin–orbit coupling, there is still no gap."]}, "run_times": {"this_property": ["HSE06 single point with band energies (8 atoms, 80 k-points, bands at 8 k-points): 26 s on 16 vCPUs (AMD EPYC).", "r²SCAN+SOC single point with band energies (8 atoms, 144 k-points, with a search for the band edges over many further k-points): 13 s on 16 vCPUs (AMD EPYC).", "HSE06+SOC single point with band energies (8 atoms, 80 k-points, bands at 1 k-point): 2.6 min on 16 vCPUs (AMD EPYC).", "Together these used 53 vCPU-minutes."]}}